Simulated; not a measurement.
{"formula": "ErMoO4Cl", "space_group": "C2/m", "property": "point defect", "of": {"defect": "Er vacancy"}, "method": {"name": "HSE06 supercell at one k-point, with the atoms held where r²SCAN left them after a search in PBEsol, and corrected for its size", "program": "VASP 6.6.1, with our DFT code for the band gap and the permittivities, and pydefect 0.10.1 for the correction"}, "notes": ["Charges from +1 to −3 were calculated, in a supercell of 56 atoms whose images lie 9.9 Å apart. There, at one mean-value k-point, away from Γ, VASP relaxed 42 defect structures with PBEsol, and then, with r²SCAN, the best at each charge that the defect held. A relaxation stops, often at its first step in the second functional, once it is predicted to gain under 4 meV more in the first or 8 meV in the second, and that gain is counted. One that runs out of steps may have up to 50 meV left. The size correction (after Kumagai and Oba) uses a static permittivity of 8.2 to 10.2 by axis.", "Only the nearest neighbours are listed, so longer bonds may be left out.", "The remaining notes are on the crystal's structure and ground state.", "Er is calculated as trivalent, with its 4f electrons held in the core, so their moment and levels are left out. Its PAW file is pslibrary's, regenerated with an added f projector that was set by agreement with VASP.", "The gap in r²SCAN is usually too narrow, but the 4f levels that are left out, above all Pr's and Tb's, can really lie inside a wide gap, and make the real one narrower still."], "caution": "Some of these results are doubtful; see the notes after them.", "values": {"host_band_gap_eV": 3.76, "stable_charges": null, "transition_levels": [{"charges": "+1/-1", "above_valence_band_eV": null, "below_conduction_band_eV": null}, {"charges": "-1/-2", "above_valence_band_eV": 2.11, "below_conduction_band_eV": 1.64}, {"charges": "-2/-3", "above_valence_band_eV": 2.29, "below_conduction_band_eV": 1.47}]}, "structure": {"cell": {"a": 10.157, "b": 7.162, "c": 6.785, "beta": 107.41}, "sites": [["Er", "4i", 0.2229, 0, 0.1105], ["Mo", "4i", 0.3626, 0, 0.7314], ["O", "4i", 0.2954, 0, 0.4636], ["O", "4i", 0.4569, 0, 0.1989], ["O", "8j", 0.2006, 0.309, 0.1534], ["Cl", "4i", 0.0093, 0, 0.7645]], "relaxed_in": "r²SCAN", "starting_structure": "a calculated one from the Materials Project"}, "ground_state": {"method": "r²SCAN", "program": "our DFT code", "energy_above_hull_meV_per_atom": 0, "magnetic_order_without_4f_moments": "none"}, "notes_on_the_results": {"notes": ["VASP then ran HSE06 on four of the defect's structures and on the perfect cell, with the atoms held. Those are the states that were stable in r²SCAN or might become so, and the hybrid hasn't tested any other charge. The valence-band top is the perfect cell's highest level, moved by r²SCAN's step from its k-point to the true top, and the gap of 3.8 eV is HSE06's by our DFT code. The 4f electrons of Er are held in the core, so any band edge, level or trapping that they would bring is left out.", "As the Fermi level rises through the gap, the defect's charge seems to go from +1 to −1, then −2, then −3. (+1/−1) isn't settled: at a charge of 0, its hole might trap itself in so polar a crystal, and no distortion that would trap it was calculated. Whatever that state's energy, the charges +1 and −1 cross 0.65 eV above the valence-band top and 3.11 eV below the conduction-band bottom, so the acceptor level is at least that deep. The charge of +1 may not be stable at all, since the state at a charge of 0 may lie lower. (−1/−2) lies 2.11 eV above the valence-band top and 1.64 eV below the conduction-band bottom. (−2/−3) lies 2.29 eV above the valence-band top and 1.47 eV below the conduction-band bottom.", "Counting from the valence-band top, the study from r²SCAN's energies, in the same gap, has (+1/−1) unsettled at 0.54 eV; (−1/−2) at 1.83 eV; (−2/−3) at 2.25 eV.", "At a charge of −3, its 6 nearest O (at first 2.25 to 2.55 Å away) move about 0.15 Å outwards, and its 2 nearest Cl (at first 2.68 to 2.74 Å away) move about 0.2 Å outwards. At a charge of −2, with one unpaired electron and 95% of the atoms' spin on two Cl, its 6 nearest O (at first 2.25 to 2.55 Å away) move about 0.15 Å outwards, and its 2 nearest Cl (at first 2.68 to 2.74 Å away) move about 0.25 Å inwards. At a charge of −1, one Cl atom nearby moves 1.1 Å towards the site, and then has 1 Cl at 1.97 Å. At a charge of +1, one Cl atom nearby moves 2.1 Å towards the site, and then has 1 O at 1.67 Å, while one other Cl atom moves 1.6 Å away from the site, and 4 atoms have between them formed 1 Cl–O bond of 1.67 Å and 1 Cl–Cl bond of 2.06 Å.", "At a charge of +1, HSE06 leaves a force of 0.8 eV/Å, net of any in the perfect cell, on an atom, so that state might gain up to some tenths of an eV by relaxing.", "At a charge of +1 and −1 at least one starting structure didn't settle, or rearranged the whole cell, and is left out. At a charge of −1 or above, the vacancy's holes can bond the anions around it in many ways. So further starting structures brought those anions together, or moved one towards the empty site. The most promising new structures, if any, were also relaxed in r²SCAN, and count where it finds them clearly lower. A still lower one isn't ruled out.", "The charge −2 is stable by only 0.09 eV, which is within this method's error, so it may not be stable at all. In such a compound of Mo, HSE06's gap may be too wide as well as too narrow, and the levels' depths err with it."], "on_the_method": {"known_error": "This sort of defect wasn't checked systematically, but donors' levels deeper than 0.1 eV were 0.3 eV from measured ones on average, and anion vacancies' 0.5 eV."}}, "run_times": {"this_property": ["Our DFT code, r²SCAN single point (14 atoms, 48 k-points): 9 s on 4 vCPUs (AMD EPYC).", "Our DFT code, HSE06 single point with band energies (14 atoms, 48 k-points, bands at 5 k-points): 2.3 min on 16 vCPUs (AMD EPYC).", "Our DFT code, r²SCAN single point with band energies (14 atoms, 84 k-points, bands at 4 k-points): 12 s on 4 vCPUs (AMD EPYC).", "Our DFT code, r²SCAN DFPT Γ-point phonons, permittivity and Born charges with their ground state (14 atoms, 48 k-points): 4.8 min on 16 vCPUs (AMD EPYC).", "pydefect, finite-size charge corrections, 50 runs: 2 to 8 s each on 4 vCPUs, summing to 2.7 min.", "Its runs, timed or not, include those on the perfect crystal, and the semilocal search for the defect's structures."]}}